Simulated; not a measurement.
{"formula": "OsC3O3Cl2", "space_group": "C2/m", "property": "band gap", "method": {"name": "HSE06, without phonons or spin–orbit coupling, but for the values that name the coupling", "program": "dft", "known_error": "In our tests on crystals of molecules or rare-gas atoms, HSE06's gap was 2 to 4.6 eV narrower than our G₀W₀'s and 3.8 narrower than one measured band gap, though 0.3 above one edge of absorption."}, "notes": ["If this gap lies between the filled and the empty d levels of Os, excitations within that shell can absorb light far below it.", "The change that spin–orbit coupling makes to the gap is from HSE06 made self-consistent with it.", "Coordinates of k are in the reciprocal axes of the conventional cell."], "values": {"band_gap_eV": 4.03, "gap_type": "direct", "valence_top_at": "zone-boundary point k = (0, 0, 0.5)", "conduction_bottom_at": "zone-boundary point k = (0, 0, 0.5)", "least_direct_gap_eV": 4.03, "band_gap_with_spin_orbit_eV": 3.95, "least_direct_gap_with_spin_orbit_eV": 3.95}, "structure": {"cell": {"a": 10.194, "b": 7.151, "c": 9.109, "beta": 105.38}, "sites": [["Os", "4i", 0.062, 0, 0.2088], ["C", "4i", 0.2472, 0, 0.2019], ["C", "8j", 0.0963, 0.1894, 0.3571], ["O", "4i", 0.3598, 0, 0.2061], ["O", "8j", 0.1144, 0.3059, 0.4455], ["Cl", "4g", 0, 0.2287, 0], ["Cl", "4i", 0.1749, 0, 0.7886]], "relaxed_in": "r²SCAN+rVV10", "starting_structure": "a guess, made by putting other elements into another crystal's structure, and relaxing or resizing it with learned potentials"}, "ground_state": {"method": "r²SCAN+rVV10", "program": "dft", "energy_above_hull_meV_per_atom": 29, "band_gap_eV": 3.12, "band_gap_with_spin_orbit_eV": 3.05, "magnetic_order": "none"}, "notes_on_the_results": {"notes": ["The valence bands are as high at Γ, to within 0.01 eV."]}, "run_times": {"this_property": ["HSE06 single point with band energies, 2 runs (18 atoms): 15 s (18 k-points, bands at 4 k-points) and 15 s (16 k-points, bands at 1 k-point) on 16 vCPUs (Intel Xeon).", "HSE06+SOC single point with band energies (18 atoms, 16 k-points, bands at 1 k-point): 82 s on 16 vCPUs (Intel Xeon).", "Together these used 30 vCPU-minutes."]}}